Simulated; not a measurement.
{"formula": "Ba2CaNi3F12", "space_group": "R-3m", "property": "electronic permittivity and Born charges", "method": {"name": "HSE06 perturbation theory, with the ions held, on the structure from r²SCAN+U (U = 2.4 eV on Ni), in its magnetic order and averaged over that order's domains", "program": "dft", "known_error": "In our tests of HSE06 on 15 magnetic insulators, beside four in which it gave no value or didn't finish, the electronic permittivity was typically 6% from the measured one, and no crystal's mean error was much over 10%, except in two compounds of Eu, whose values were 20 and 51% too high."}, "notes": ["The indices and the reflectance, at normal incidence, hold well below the gap and above the vibrations, and the polarisability is by Clausius and Mossotti's relation. A single permittivity is a mean over directions, and the single index and the reflectance follow from the mean electronic permittivity. The principal indices are listed lowest first, and the birefringence is their spread.", "Tensors have x along a and y in the plane of a and b, and a Born tensor is that of the atom at its site's listed position, with a row for each direction of the field. An element's sites are numbered in the structure's order.", "The remaining notes are on the crystal's structure and ground state.", "In our tests on five chlorides and bromides, the gap in r²SCAN with a U was up to 1.5 eV too narrow. We have tested no fluoride, whose gap may be several eV too narrow.", "r²SCAN+U can choose the wrong magnetic order, or give one to a crystal that really has none."], "caution": "Some of these results are doubtful; see the notes after them.", "values": {"electronic_permittivity": 2.35, "refractive_index": 1.53, "principal_refractive_indices": [1.528, 1.528, 1.542], "birefringence": 0.014, "reflectance_below_the_gap": 0.044, "electronic_polarisability_Å3_per_formula_unit": 18.7, "electronic_permittivity_tensor": [[2.34, 0, 0], [0, 2.34, 0], [0, 0, 2.38]], "born_charges_e": [{"site": "Ba", "mean": 2.65, "tensor": [[2.6, 0, 0], [0, 2.6, 0], [0, 0, 2.76]]}, {"site": "Ca", "mean": 2.44, "tensor": [[2.52, 0, 0], [0, 2.52, 0], [0, 0, 2.3]]}, {"site": "Ni", "mean": 2.08, "tensor": [[2.22, 0, 0], [0, 1.87, -0.17], [0, -0.17, 2.16]]}, {"site": "F1", "mean": -1.14, "tensor": [[-1.15, -0.2, 0.06], [-0.2, -1.39, -0.03], [0.08, -0.04, -0.86]]}, {"site": "F2", "mean": -1.2, "tensor": [[-1.15, 0.19, -0.24], [0.19, -0.93, 0.14], [-0.21, 0.12, -1.52]]}]}, "structure": {"cell": {"a": 7.212, "c": 16.777}, "sites": [["Ba", "6c", 0, 0, 0.3883], ["Ca", "3a", 0, 0, 0], ["Ni", "9d", 0.5, 0, 0.5], ["F", "18h", 0.1375, 0.8625, 0.1411], ["F", "18h", 0.1486, 0.8514, 0.7141]], "relaxed_in": "r²SCAN+U (U = 2.4 eV on Ni)", "starting_structure": "a calculated one from the Alexandria database"}, "ground_state": {"method": "r²SCAN+U", "program": "dft", "energy_above_hull_meV_per_atom": 92, "magnetic_order": "ferrimagnetic", "kind_of_order_is_decided_in_this_method": false}, "notes_on_the_results": {"notes": ["The structure's stability wasn't tested in HSE06. In r²SCAN+U a vibration at Γ is imaginary, at 55i cm⁻¹.", "The remaining notes are on the crystal's structure and ground state.", "The magnetic order is undecided, since the lowest states are too close to rank with confidence."]}, "run_times": {"this_property": ["HSE06 single point (18 atoms, 16 k-points, spin-polarised): 13 s on 16 vCPUs (AMD EPYC).", "HSE06 DFPT permittivity and Born charges with their ground state (18 atoms, 16 k-points, further k-points of its own for the field's response, spin-polarised): 6.1 min on 32 vCPUs (Intel Xeon).", "Together these used 3.3 vCPU-hours."]}}